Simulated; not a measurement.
{"what": "Modifying a surface, as before an etch: H replaced by Br, on Si(110), with one H on each top Si atom", "coverage": "6 exchanges in the cell, which is 4.8 per nm², or 1 for each (1×1) cell of the unreconstructed face", "series": "The coverage changes, through 1, 3, 6, 9 and 12 in the cell.", "method": "Plane-wave PAW DFT in our DFT code, with a smooth cutoff centred on 570 eV, a Γ-centred 3×3 mesh, a dipole correction, and Gaussian smearing of 0.02 eV, extrapolated to zero. Slabs and gases were relaxed in r²SCAN+rVV10. RPBE, rev-vdW-DF2 and HSE06 are single points on the r²SCAN+rVV10 structures and lattice, and of those only rev-vdW-DF2 has dispersion. The cell keeps the untreated lattice, so a modified layer can be strained. Energies have no zero-point, thermal or spin–orbit terms, and none is a barrier. Each slab's energy had a search for lower electronic states, spin-polarised ones included (a lighter one in HSE06). Each gas is the lowest of a few shapes, in each functional's own lowest spin, which needn't be the measured ground state.", "starting_surface": "H₂₄Si₆₀, over 125.4 Å². The slab was cut from the bulk crystal, with 5 atomic layers and an H-capped back. The lowest layer and its H are held.", "search": "Basin hopping with short anneals, on the learned potentials PET-MAD-XS and PET-MAD-S (1.6), which have no spin, tried 10,352 structures, with the added atoms on the surface, in its bonds and beneath it. The lowest structures on like materials, at a lower coverage (repeated at other sites) and with other added elements were also tried here, first on a learned potential. The surface's own atoms could move, but none was added or lost beyond the exchange, which fixes only the net composition. A structure didn't count if a molecule had come off (but for a hydride that hydrogen bonds hold), if two like added atoms had bonded, if one lay among the held atoms, or if it stood over 6 Å above the starting top. DFT calculated 16 of them and relaxed 9, with PET-MAD-S choosing the optimiser's steps. The lowest in this cell needn't be the real surface's form, nor one that it can reach.", "known_errors": "This kind's check against measurements passed for structures, and missed for energies and levels. In r²SCAN+rVV10, 25 bond lengths of adatoms on metals, Si and Ge were off by a mean 1.3% (0.03 Å), and the commonest site was right in all 30 layers, though for I on Ni(100) the lowest structure was a rebuilt one, and not the measured overlayer. It overbound H, O, Cl and I on metals by a mean 12% of the bond to the free atom (0.41 eV in 14 cases, against a mark of 8%), and by 28% in the four with a halogen. On those 14, rev-vdW-DF2 erred by 12% and RPBE by 5%. They take the lowest calculated coverage, which can be below the measured one. In r²SCAN+rVV10, eight changes of a work function, ionisation energy or electron affinity were off by a mean 38% (0.51 eV, against a mark of 25%), and 11 of 12 measured signs were right. The largest error was 87% (2.6 eV), for O on diamond, where the search found a rebuilt layer that the real surface needn't have. No binding energy was checked on a semiconductor. Against nine measured enthalpies of reactions among main-group gases, the bare electronic energies were off by a mean 2% (0.16 eV) in r²SCAN+rVV10, 8% in RPBE, 5% in rev-vdW-DF2 and 2% in HSE06. Against four of tungsten's fluorides, which also lack spin–orbit coupling, r²SCAN+rVV10 overbound by a mean 7% (0.9 eV). Removal energies haven't been checked against measurements, and aren't etch rates. They can jump by several eV between coverages, with how well the hole heals. Of about 1,600 whose remaining atoms another calculation also reached, a fifth were over 10% lower with the rest in its lowest known form. RPBE's removal energies can be far below the others'. In one test each on Si, TiN and HfO₂, relaxing the slabs in RPBE at its own volume raised them by 1, 5 and 19% (up to 0.65 eV), which closed under a fifth of that difference. A second search, twice as hard and from another seed, ended over 0.05 eV a cell above or below the first in 3 of 78 plain overlayers, and in 33 of 76 rebuilt layers. Those 33 differed by a median 3% of the mean reaction energy (0.04 eV), and four by over 10%. On the same structures and one k-point, VASP differed from our DFT code by a mean 0.7% in both 173 reaction energies (0.01 eV) and 100 removal energies (0.03 eV).", "lowest_structure_in_r²SCAN+rVV10": "The added atoms lie on the surface, and break none of its back bonds.", "reaction_energies_eV (negative is downhill)": [{"reaction": "H(surface) + HBr(g) → Br(surface) + H₂(g)", "mean_from_the_starting_surface": {"r²SCAN+rVV10": -0.84, "RPBE": -0.48, "rev-vdW-DF2": -0.83, "HSE06": -0.59}, "methods_on_its_sign": "they agree", "mean_from_3_to_6_in_the_cell": {"r²SCAN+rVV10": -0.8, "RPBE": -0.39, "rev-vdW-DF2": -0.78, "HSE06": -0.53}}, {"reaction": "H(surface) + 1/2 Br₂(g) → Br(surface) + 1/2 H₂(g)", "mean_from_the_starting_surface": {"r²SCAN+rVV10": -1.37, "RPBE": -0.95, "rev-vdW-DF2": -1.27, "HSE06": -1.13}, "methods_on_its_sign": "they agree"}], "taking_off_an_atom": {"about": "The energy to take one atom of the surface into the gas, alone or with ligands from within 5 Å. PET-MAD-S ranked up to 12 unlike atoms that have enough within that reach, mostly with only their own and the nearest others, and DFT relaxed what the easiest of those left behind. That had no further search, so each value is an upper bound on its reaction's energy in this cell. A lone atom was taken from a modified site. Bonds and moves are net changes, since a like atom can drop into the hole. Only these products were tried.", "from_this_surface": [{"leaves_as": "SiBr(g)", "its_unpaired_electrons_in_r²SCAN+rVV10": 1, "energy_eV": {"r²SCAN+rVV10": 5.46, "RPBE": 4.03, "rev-vdW-DF2": 4.94, "HSE06": 5.14}, "methods_on_the_sign": "they agree", "bonds_cut": {"Si–Si": 3}, "net_bonds_gained_by_the_rest": {"Si–Si": 2}, "its_ligands": "It had 1 of its 1 ligand already.", "atoms_tried": 4, "largest_move_of_the_rest_Å": 1.27, "doubts": ["Some of these results are doubtful; see the notes after them."], "notes_on_the_results": {"doubts": ["It has little or no gap in r²SCAN+rVV10, and the mesh was chosen for a slab with one."]}}, {"leaves_as": "SiBr₂(g)", "its_unpaired_electrons_in_r²SCAN+rVV10": 0, "energy_eV": {"r²SCAN+rVV10": 5.19, "RPBE": 3.43, "rev-vdW-DF2": 4.64, "HSE06": 4.76}, "methods_on_the_sign": "they agree", "bonds_cut": {"Si–Si": 3, "Si–Br": 1}, "net_bonds_gained_by_the_rest": {"Si–Si": 2}, "its_ligands": "It had 1 of its 2 ligands, and took 1 from other atoms.", "atoms_tried": 3, "largest_move_of_the_rest_Å": 1.3, "doubts": ["Some of these results are doubtful; see the notes after them."], "notes_on_the_results": {"doubts": ["It has little or no gap in r²SCAN+rVV10, and the mesh was chosen for a slab with one."]}}, {"leaves_as": "SiBr₄(g)", "its_unpaired_electrons_in_r²SCAN+rVV10": 0, "energy_eV": {"r²SCAN+rVV10": 5.92, "RPBE": 4.02, "rev-vdW-DF2": 5.82, "HSE06": 5.31}, "methods_on_the_sign": "they agree", "bonds_cut": {"Si–Si": 3, "Si–Br": 3}, "net_bonds_gained_by_the_rest": {"Si–Si": 1}, "its_ligands": "It had 1 of its 4 ligands, and took 3 from other atoms.", "atoms_tried": 2, "largest_move_of_the_rest_Å": 1.7}], "from_the_starting_surface": [{"leaves_as": "SiH(g)", "its_unpaired_electrons_in_r²SCAN+rVV10": 1, "energy_eV": {"r²SCAN+rVV10": 6.34, "RPBE": 5.36, "rev-vdW-DF2": 5.85, "HSE06": 6.21}, "methods_on_the_sign": "they agree", "bonds_cut": {"Si–Si": 3}, "net_bonds_gained_by_the_rest": {"Si–Si": 2}, "its_ligands": "It had 1 of its 1 ligand already.", "atoms_tried": 2, "largest_move_of_the_rest_Å": 1.29, "doubts": ["Some of these results are doubtful; see the notes after them."], "notes_on_the_results": {"doubts": ["It has little or no gap in r²SCAN+rVV10, and the mesh was chosen for a slab with one."]}}]}, "the_modified_layer": {"about": "All in r²SCAN+rVV10, as means over each group. For the surface's own atoms, two numbers are the values before and after the modification. Bonds are judged by distance. A back bond joins two of the starting surface's atoms, other than H and terminal groups, and counts as broken once it's 25% longer or another atom has gone into it. ICOHP (more negative for a stronger covalent bond, and not a bond energy) and the bond order ICOBI come from our DFT code's own, still provisional projection, and compare only between bonds of the same elements. Bader's charges are left out where their basins are in doubt. Löwdin's depend on the projection, and show only trends.", "added_atoms": [{"atoms": "6 Br, bonded to 1 Si", "height_over_those_Å": 1.94, "Bader_charge_e": -0.67, "Löwdin_charge_e": -0.17, "Br–Si": {"length_Å": 2.247, "ICOHP_eV": -6.1, "ICOBI": 0.9}}], "lowest_and_highest_added_atom_over_the_starting_top_Å": [0.69, 0.69], "mean_distance_to_the_nearest_like_added_atom_Å": {"Br": 3.84}, "the_surface's_atoms": [{"atoms": "6 Si, bonded to 1 Br of the added atoms", "rise_Å": -0.03, "Bader_charge_e": [0.67, 0.46], "change_of_Löwdin_charge_e": 0.15, "back_bonds_an_atom": {"before": 3.0, "kept": 3.0}, "kept_back_bonds": {"to": "Si", "length_Å": [2.346, 2.337], "ICOHP_eV": [-5.56, -5.59], "ICOBI": [0.951, 0.919]}}], "broken_back_bonds_in_the_cell": 0}, "levels_eV": {"about": "The edges are the highest filled and lowest empty levels on the mesh, from the vacuum over the top face. The whole slab's are often states of its untreated back, so the upper half's take only levels with a third or more of their weight above about the starting slab's middle, and can jump by 1 eV or more as a level crosses that share. They are a thin slab's, which may be surface states, and aren't the bulk's ionisation energy or electron affinity.", "edges": {"r²SCAN+rVV10": {"before": {"whole_slab": [-4.82, -3.59], "upper_half": [-4.82, -3.59]}, "after": {"whole_slab": [-5.53, -4.33], "upper_half": [-5.53, -4.33]}}, "HSE06": {"before": {"whole_slab": [-5.05, -3.4], "upper_half": [-5.05, -3.4]}, "after": {"whole_slab": [-5.81, -4.2], "upper_half": [-5.81, -4.2]}}}, "rise_of_the_vacuum_level_over_the_held_atoms'_potential": {"r²SCAN+rVV10": 0.72, "RPBE": 0.65, "rev-vdW-DF2": 0.68, "HSE06": 0.77}}, "other_structures": {"others_that_r²SCAN+rVV10_relaxed_to_within_0.01_to_0.2_eV_a_cell": 2, "some_with_other_sites_or_bonds (which needn't be the next lowest)": [{"r²SCAN+rVV10_energy_above_this_one_eV_a_cell": 1.1, "added_atoms": "6 Br bonded to 1 Si. Broken bonds of the surface's own: 1. New ones: 1."}]}, "structure": {"about": "Relaxed in r²SCAN+rVV10, in Cartesian Å, and without its 48 deepest atoms.", "cell": [[11.531, 0.0, 0.0], [0.0, 10.872, 0.0], [0.0, 0.0, 30.0]], "added": ["Br 3.85 1.11 12.78", "Br 7.69 1.11 12.78", "Br 0.00 6.54 12.78", "Br 7.69 6.54 12.78", "Br 3.85 6.54 12.78", "Br 0.00 1.11 12.78"], "others": ["H 5.77 8.72 12.11", "H 5.77 3.28 12.11", "H 9.61 3.28 12.11", "H 1.92 8.72 12.11", "H 9.61 8.72 12.11", "H 1.92 3.28 12.11", "Si 5.77 4.09 10.86", "Si 5.77 9.52 10.86", "Si 9.61 4.09 10.86", "Si 9.61 9.52 10.86", "Si 1.92 4.09 10.86", "Si 1.92 9.52 10.86", "Si 3.85 10.84 10.85", "Si 7.69 10.84 10.85", "Si 7.69 5.41 10.85", "Si 3.85 5.41 10.85", "Si 0.00 10.84 10.85", "Si 0.00 5.41 10.85", "Si 3.85 1.37 8.96", "Si 3.85 6.81 8.96", "Si 7.69 1.37 8.96", "Si 7.69 6.81 8.96", "Si 0.00 6.81 8.96", "Si 0.00 1.37 8.96", "Si 1.92 8.15 8.96", "Si 1.92 2.72 8.96", "Si 5.77 8.15 8.96", "Si 5.77 2.72 8.96", "Si 9.61 8.15 8.96", "Si 9.61 2.72 8.96"]}, "run_times": ["r²SCAN+rVV10 relaxation of the starting surface in our DFT code, with other functionals' single points (84 atoms): 344 s on 16 vCPUs (AMD EPYC).", "r²SCAN+rVV10 relaxations of a gas in our DFT code, with other functionals' single points, 7 runs (2 to 5 atoms): 29 to 682 s each on 8 vCPUs (AMD EPYC, Intel Xeon).", "relaxations with the treatment undone, on the learned potential PET-MAD-S (1.6): 121 s on 16 vCPUs (Intel Xeon).", "r²SCAN+rVV10 relaxations of the surfaces that products leave behind, in our DFT code, with other functionals' single points, 2 runs (79 to 82 atoms): 886 to 9,840 s each on 16 vCPUs (AMD EPYC).", "HSE06 single points in our DFT code, from r²SCAN+rVV10's states (84 atoms): 1,144 s on 32 vCPUs (Intel Xeon).", "a look for atoms to remove, on the learned potential PET-MAD-S (1.6), 2 runs: 26 to 27 s each on 16 vCPUs (AMD EPYC, Intel Xeon).", "basin hopping on the learned potentials PET-MAD-XS and PET-MAD-S (1.6), 2 runs (84 atoms): 1,169 to 1,256 s each on 16 vCPUs (AMD EPYC).", "r²SCAN+rVV10 relaxations of a coverage's candidates in our DFT code, with other functionals' single points (84 atoms): 1,132 s on 16 vCPUs (AMD EPYC).", "relaxations with a learned potential, and not DFT, 3 runs (84 atoms): 1 s each on one shared H100.", "HSE06 single points in our DFT code, from r²SCAN+rVV10's states (84 atoms): 95 s on one H100."]}